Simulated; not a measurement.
{"formula": "Ca2AuGa", "space_group": "P2_1/m", "property": "Bader charges", "method": {"name": "r²SCAN, with Bader's analysis of the density", "program": "our DFT code", "known_error": "In our tests on over 100 crystals, our DFT code's and VASP's mean charges of an element differed by 0.01 e in the median, and by about 0.3 e at most, in perchlorates, where our DFT code's match a calculation with all the electrons."}, "notes": ["A Bader charge is not an oxidation state: in a salt it's usually smaller, and in an alloy it also counts how the atoms share the space.", "Our own script averages the atoms' charges, and gives any maximum of the density on a bond between two like atoms of a non-metal or metalloid to those atoms.", "Electrons between the atoms, as in an electride, count as an atom's unless the density has a maximum there.", "The values leave out spin–orbit coupling."], "structure": {"cell": {"a": 5.877, "b": 4.35, "c": 8.54, "beta": 108.01}, "sites": [["Ca", "2e", 0.2066, 0.25, 0.4223], ["Ca", "2e", 0.7226, 0.25, 0.9339], ["Au", "2e", 0.1564, 0.25, 0.7829], ["Ga", "2e", 0.6422, 0.25, 0.2855]], "relaxed_in": "r²SCAN", "starting_structure": "a calculated one from the Alexandria database"}, "values": {"mean_charges_e": {"Ca": 1.37, "Au": -1.7, "Ga": -1.03}, "mean_basin_volumes_Å3": {"Ca": 15.7, "Au": 38.3, "Ga": 34.0}}, "ground_state": {"method": "r²SCAN", "program": "our DFT code", "energy_above_hull_meV_per_atom": 43, "magnetic_order": "none"}, "run_times": {"this_property": ["Our DFT code, r²SCAN single point with Bader charges (8 atoms, 420 k-points): 17 s on 16 vCPUs (Intel Xeon)."]}}